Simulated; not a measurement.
{"formula": "C4H6N4O4", "space_group": "P-1", "property": "refractive index and optical absorption", "method": {"name": "r²SCAN+rVV10 by independent particles, moved to HSE06's gap, without excitons, local fields, phonons or spin–orbit coupling", "program": "dft", "known_error": "In our tests on three crystals of molecules or rare-gas atoms the refractive index was 6 to 9% too high, partly because their relaxed cells are denser than the measured ones."}, "notes": ["Local fields, which are strong in a molecule or a molecular ion, would lower the index most along its bonds, and can halve the birefringence, though they hardly changed a carbonate's.", "The onsets rest on HSE06's gap, which is too narrow in such crystals, and leave out excitons, which lower a real edge and so take back much of that error, or reverse it. In our two tests, that gap lay 0.3 and 0.4 eV above the measured edge of absorption.", "Coordinates of k are in the reciprocal axes of the conventional cell.", "The remaining notes are on the crystal's structure and ground state.", "In a crystal of molecules, the gap in r²SCAN+rVV10 was typically 35 to 45% narrower than by G₀W₀ in our tests."], "structure": {"cell": {"a": 6.184, "b": 6.67, "c": 9.141, "alpha": 72.89, "beta": 72.64, "gamma": 71.87}, "sites": [["C", "2i", 0.2301, 0.1251, 0.0637], ["C", "2i", 0.2352, 0.013, 0.2136], ["C", "2i", 0.2514, 0.1227, 0.3193], ["C", "2i", 0.2545, 0.4497, 0.1133], ["H", "2i", 0.2182, 0.0531, 0.9756], ["H", "2i", 0.2272, 0.8462, 0.2504], ["H", "2i", 0.2468, 0.4161, 0.9005], ["H", "2i", 0.2504, 0.8747, 0.5097], ["H", "2i", 0.2578, 0.1195, 0.5422], ["H", "2i", 0.2708, 0.4159, 0.341], ["O", "2i", 0.2447, 0.568, 0.4829], ["O", "2i", 0.2615, 0.5919, 0.7097], ["O", "2i", 0.2581, 0.2838, 0.6769], ["O", "2i", 0.2581, 0.6401, 0.0709], ["N", "2i", 0.2397, 0.3344, 0.016], ["N", "2i", 0.2555, 0.4791, 0.6234], ["N", "2i", 0.2546, 0.0326, 0.4679], ["N", "2i", 0.2627, 0.3327, 0.2647]], "relaxed_in": "r²SCAN+rVV10", "starting_structure": "a measured one from the Crystallography Open Database"}, "values": {"refractive_index_at_long_wavelengths": 1.73, "electronic_permittivity": 3.0, "refractive_index_at_589_nm": 1.78, "refractive_index_at_589_nm_by_polarisation": {"nearly perpendicular to the bc plane": 1.44, "at 22° from b": 1.84, "at 38° from c": 2.01}, "birefringence_at_long_wavelengths": 0.501, "birefringence_at_589_nm": 0.568, "abbe_number": 21, "onset_of_direct_absorption_at_1_per_μm_eV": 4.18, "onset_above_band_gap_eV": 0.03, "onset_of_direct_absorption_at_10_per_μm_eV": 4.22, "direct_absorption_at_589_nm_per_μm": 0, "efficiency_of_an_ideal_solar_cell_0.5_μm_thick_by_direct_absorption_percent": 0.0}, "ground_state": {"method": "r²SCAN+rVV10", "program": "dft", "energy_above_hull_meV_per_atom": 304, "magnetic_order": "none"}, "notes_on_the_results": {"notes": ["Every transition is moved up by 0.81 eV, which makes the least direct gap 4.18 eV, as in HSE06. The band gap in HSE06 is 4.15 eV, and without phonons nothing is absorbed between the two.", "The transition across r²SCAN+rVV10's least direct gap, at the zone-boundary point k = (0.5, 0.5, 0), is allowed: its Kane energy 2|p|²/m is 1.71 eV, as a mean over polarisations.", "Some polarisation reaches 1 per μm at 4.18 eV, and at 4.47 eV all of them do, a spread of 0.29 eV. The first polarisation lies at 26° from c and the last at 35° from a, 88° apart.", "Up to 11 eV, the mean ε₂, smoothed by 0.1 eV, has peaks of 2.3 at 4.6 eV, 4.7 at 6.5 eV, 2.1 at 7.4 eV and 0.85 at 9.3 eV.", "The remaining notes are on the crystal's structure and ground state.", "Its volume ends 7% smaller than in the measured structure from which it began. The calculation leaves out thermal and zero-point expansion.", "Another structure of this formula, in space group R-3, made of separate C₂HO₄ and C₂H₅N₄ groups, lies 167 meV per atom below the crystal."]}, "run_times": {"this_property": ["HSE06 single point with band energies (36 atoms, 18 k-points, bands at 7 k-points): 21 s on 16 vCPUs (Intel Xeon).", "r²SCAN+rVV10 single point with independent-particle optics (36 atoms, 60 k-points, 150 bands, k·p interpolation between the k-points): 21 s on 16 vCPUs (AMD EPYC).", "r²SCAN+rVV10 single point with independent-particle optics (36 atoms, 60 k-points, 1 k-point for the optics, 50 empty bands): 26 s on 16 vCPUs (Intel Xeon).", "Together these used 18 vCPU-minutes."]}}